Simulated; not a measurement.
{"formula": "LaSiBO5", "space_group": "P3_1", "property": "point defect", "of": {"defect": "Eu on La's site"}, "method": {"name": "r²SCAN supercell at one k-point, searched from several starting structures in PBEsol, corrected for its size, and set against HSE06's band edges", "program": "VASP 6.6.1, with our DFT code for the band edges and the permittivity, and pydefect 0.10.1 for the correction", "known_error": "Levels of a 4f shell weren't checked against measurement, but in r²SCAN Eu's lay 1.1 and 2.9 eV nearer the valence band, in two crystals, than an empirical model of spectra puts them; formation energies were 0.5 eV off for Schottky and Frenkel pairs, nearly all in halides, and a like calculation of neutral oxygen vacancies was 0.8 eV off."}, "notes": ["Charges from +2 to −2 were calculated, in a supercell of 72 atoms whose images lie 9.6 Å apart. There, at one mean-value k-point, away from Γ, VASP relaxed 17 defect structures with PBEsol, and then, with r²SCAN, the best at each charge that the defect held. A relaxation stops, often at its first step in the second functional, once it is predicted to gain under 4 meV more in the first or 8 meV in the second, and that gain is counted. One that runs out of steps may have up to 50 meV left. The size correction (after Kumagai and Oba) uses a static permittivity of 10.4 to 11.8 by axis.", "The remaining notes are on the crystal's structure and ground state.", "The gap in r²SCAN is typically 20 to 30% too narrow, by our tests."], "caution": "The crystal's structure or ground state is in some doubt; see the notes after the results.", "values": {"host_band_gap_eV": 7.18, "stable_charges": [0, -1], "transition_levels": [{"charges": "0/-1", "above_valence_band_eV": 3.49, "below_conduction_band_eV": 3.68}], "formation_energy_with_fermi_level_at_valence_band_top_eV": {"0": 0.11, "-1": 3.61}, "formation_energy_with_fermi_level_in_mid_gap_eV": 0.02, "growth_for_these_energies": {"favours_the_defect": "most", "chemical_potentials_from_elements_at_0_K_eV": {"Eu": -6.83, "La": -8.63}, "in_equilibrium_with": ["solid SiO₂ from the Materials Project", "solid EuBO₃ (structure by analogy)"]}, "unpaired_electrons": {"0": 6, "-1": 7}, "capture_of_a_carrier": {"charge_before": 0, "captures": "electron", "zero_phonon_line_eV": 3.68, "relaxation_energy_eV": 0.83, "mean_phonon_energy_meV": 70, "huang_rhys_factor": 11.9, "classical_barrier_to_nonradiative_capture_eV": 2.45, "emission_peak_if_radiative_eV": 2.85, "emission_width_at_300_K_eV": 0.61}}, "structure": {"cell": {"a": 6.89, "c": 6.738}, "sites": [["La", "3a", -0.0008, 0.4093, 0], ["Si", "3a", -0.002, 0.4135, 0.5016], ["B", "3a", 0.1011, 0.1133, 0.3123], ["O", "3a", -0.0513, 0.9476, 0.4518], ["O", "3a", 0.1348, 0.6068, 0.6611], ["O", "3a", 0.1532, 0.3465, 0.361], ["O", "3a", 0.3324, 0.1414, 0.3137], ["O", "3a", 0.5458, 0.3987, 0.6716]], "relaxed_in": "r²SCAN", "starting_structure": "a measured one from the Crystallography Open Database"}, "ground_state": {"method": "r²SCAN", "program": "our DFT code", "energy_above_hull_meV_per_atom": 0, "magnetic_order": "none"}, "notes_on_the_results": {"notes": ["Aligned by the mean electrostatic potential, HSE06's valence-band top lies 0.86 eV below r²SCAN's, and its conduction-band bottom 1.05 eV above r²SCAN's, whose gap is 5.28 eV with the supercell's settings. Unless it is said below, a deep level stays put while those edges move, so its depth changes by that edge's shift.", "At a charge of 0, with six unpaired electrons and 97% of the atoms' spin on one Eu, it has 9 O at 2.36 to 2.78 Å, where La had 9 O at 2.41 to 2.77 Å. At a charge of −1, with seven unpaired electrons and 99% of the atoms' spin on one Eu, it has 9 O at 2.45 to 2.81 Å, where La had 9 O at 2.41 to 2.77 Å.", "At a charge of 0 the defect can capture an electron from the conduction-band bottom, which frees 3.68 eV. The atoms then move, by 2.3 amu^½ Å in mass-weighted distance, and give 0.83 eV to phonons, so the emission peaks at 2.85 eV. Of that relaxation, 0.39 eV is the correction for the cell's size, mostly for the ions' polarisation beyond it. The motion and its forces are only those within the cell. By the forces that set off that motion, the phonons' mean energy is 70 meV, and so the Huang–Rhys factor is 12. That makes the band 0.57 eV wide at half its height in the cold, and 0.61 eV at 300 K. The two states' parabolas cross 2.4 eV up, which is the classical barrier to capture without light. Any error in HSE06's gap passes into these energies. Stiff modes rule the phonons' mean energy, so the Huang–Rhys factor is a lower bound. This isn't the light of a transition within Eu's own d or f shells, which wasn't calculated. In our tests in GaN, this method's emission peaks were 0.15 to 0.9 eV too low.", "Where Eu has a partly filled d or f shell, its levels are less sure, since r²SCAN misplaces such a shell. Spin–orbit coupling is left out, though it is strong in the f shell of Eu. Much of the conduction-band bottom lies on La, whose 4f levels r²SCAN misplaces, so the defect's levels are less sure than usual.", "O₂ is taken as no richer than at 1000 K and 1 bar, and all else is at 0 K. With the Fermi level less than 3.57 eV below the conduction-band bottom its energy is below zero, so it would form until it had pushed the Fermi level back.", "Each charge's spin was set by Hund's rule. An electron that might trap itself beside it wasn't sought. Only the nearest neighbours are listed, so longer bonds may be left out. HSE06 often makes so wide a gap too narrow, by a few tenths of an eV or, in the widest, by over 2 eV, so levels may lie further from one edge or both than is given, and one just inside the true gap may be missed. The edges' error also passes into the formation energies of charged states, and of those with a shallow or localised carrier.", "The remaining notes are on the crystal's structure and ground state.", "The crystal's relaxation moved far from the starting structure."]}, "run_times": {"this_property": ["Our DFT code, r²SCAN single point (24 atoms, 4×4×4 k-mesh): 14 s on 4 vCPUs (AMD EPYC).", "Our DFT code, HSE06 single point with band energies (24 atoms, 18 k-points, bands at 6 k-points): 1.7 min on 16 vCPUs (AMD EPYC).", "Our DFT code, r²SCAN single point with band energies (24 atoms, 81 k-points, bands at 4 k-points): 20 s on 4 vCPUs (AMD EPYC).", "Our DFT code, r²SCAN DFPT Γ-point phonons, permittivity and Born charges with their ground state (24 atoms, 4×4×4 k-mesh, further k-points of its own for the field's response): 64 s on 16 vCPUs (AMD EPYC).", "pydefect, finite-size charge corrections, 18 runs: 2 to 4 s each on 4 vCPUs, summing to 42 s.", "Its runs, timed or not, include those on the perfect crystal, and any on an element, but not those behind its hull of competing phases."]}}